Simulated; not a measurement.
{"formula": "Sr2MgAu3Ga4", "space_group": "P-4m2", "property": "optical response and colour of a metal", "method": {"name": "r²SCAN", "program": "dft", "known_error": "In our tests on 21 metals, its reflectance near 633 nm missed the measured one by 4 percentage points in the median, but by 19 to 28 in copper, TiN and AuAl₂, and in an earlier test by 38 in VN."}, "notes": ["The spectrum is that of independent particles, without local fields or spin–orbit coupling. The free electrons' damping isn't calculated, but taken as 0.1 eV. The transitions between bands are smeared by 0.1 eV, and their lifetimes, which would smooth peaks and dips, are left out.", "A reflectance is a flat surface's at normal incidence, and the colour is that of its mirror reflection in daylight. They and ε are means over polarisations. The film is free-standing and has that mean ε, and the sunlight is AM1.5G. The sphere is far smaller than the wavelength, and a value for a range is a mean over photon energy. The dip is the lowest clear local minimum from 390 to 750 nm, and its place is only rough.", "r²SCAN puts the filled d bands of Au too high, so any transitions from them begin too low, in a true metal by some tenths of an eV.", "The lowest plasmon is taken as the first energy at which ε₁ rises through zero with an ε₂ under 2, or under 5 if that zero is sharp. The strongest peak of energy loss can lie far higher. Over 8 eV ε₁ often grazes zero, so the plasmon can be many eV wide, and another zero could have counted. Its energy hasn't been tested against measurement."], "structure": {"cell": {"a": 4.407, "c": 11.162}, "sites": [["Sr", "2g", 0, 0.5, 0.2563], ["Mg", "1a", 0, 0, 0], ["Au", "1b", 0.5, 0.5, 0], ["Au", "2g", 0, 0.5, 0.6281], ["Ga", "1c", 0.5, 0.5, 0.5], ["Ga", "1d", 0, 0, 0.5], ["Ga", "2g", 0, 0.5, 0.8597]], "relaxed_in": "r²SCAN", "starting_structure": "a calculated one from the Alexandria database"}, "values": {"unscreened_plasma_energy_of_free_electrons_eV": 5.29, "least_unscreened_plasma_energy_over_polarisations_eV": 4.36, "polarisation_of_plasmon_and_onset": "across c", "lowest_plasmon_eV": 12.45, "interband_onset_eV": null, "reflectance_percent": {"450 nm": 53, "550 nm": 66, "633 nm": 64, "650 nm": 62}, "permittivity_at_633_nm": {"ε1": -9.3, "ε2": 18}, "dip_in_reflectance": {"wavelength_nm": 720, "reflectance_percent": 59}, "interband_ε2": {"0.5 eV": 72, "0.75 eV": 35, "1 eV": 25, "1.25 eV": 17, "1.5 eV": 13, "2 eV": 17, "3 eV": 7.3, "5 eV": 5.5}, "plasmonic_quality_−ε1/ε2_at_633_nm": 0.51, "colour_CIELAB": {"L*": 84, "a*": -3, "b*": 11, "C*": 11}, "sunlight_absorbed_by_an_opaque_piece_percent": 33, "daylight_through_a_10_nm_film_percent": 32, "width_of_hyperbolic_range_eV": 0.0, "absorption_of_a_small_sphere_in_water_um2_per_um3": {"400 to 700 nm": 26, "700 to 1350 nm": 6.0}, "mean_interband_ε2_from_800_to_2500_nm": 28}, "ground_state": {"method": "r²SCAN", "program": "dft", "energy_above_hull_meV_per_atom": 58, "magnetic_order": "none"}, "notes_on_the_results": {"notes": ["The free electrons' plasma energy is 5.29 eV (5.7 across c and 4.4 along c). The plasmon is given for light polarised across c, where the crystal conducts best. With the transitions between bands, the lowest plasmon lies at 12.45 eV, where that polarisation's ε₁ rises through zero and ε₂, with the free electrons' part, is 0.95.", "Up to 8 eV, the mean ε₂ of the transitions between bands has a local peak of 19 at 1.9 eV. For light polarised across c, the ε₂ of the transitions between bands is already over 1 at 0.3 eV, the lowest energy that is looked at, so no onset is given. A clear window, in which it stays under 1 just above the plasmon, is looked for only where the plasmon lies under 5 eV.", "At 633 nm, depending on the polarisation, it reflects 62% across c and 67% along c, a contrast of 5 points.", "The absorption of a small sphere of it in water has no strong, clear peak between 0.5 and 5 eV, but rises to 86 μm² per μm³ by 5 eV. The sphere's plasmon needs ε₁ near −3.5 and a small ε₂.", "From 3.69 eV to 4.08 eV, ε₁ is negative for one polarisation and positive for another. But to count as hyperbolic it has to be larger in size than ε₂ in both, and no such range is 0.05 eV wide. Within that stretch it comes nearest at 3.88 eV, where ε is −2.1 + 6.9i across c and 1.9 + 7.4i along c."]}, "run_times": {"this_property": ["r²SCAN single point with independent-particle optics (10 atoms, 294 k-points, 147-point k-mesh for the optics, 145 bands, k·p interpolation between the k-points): 96 s on 4 vCPUs (AMD EPYC)."]}}